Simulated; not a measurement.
{"formula": "CrSn2F6", "space_group": "P-1", "property": "one free layer's structure and bands, and the energy to peel it off the crystal", "method": {"name": "r²SCAN+U+rVV10 (U = 1 eV on Cr), with HSE06 for the gap that is marked so", "program": "dft", "known_error": "Layers with moments or a Hubbard U are all but untested against measurement, and in our tests of r²SCAN+rVV10 on others its exfoliation energies lay within the wide scatter of measurements for three crystals and 35% under the one measurement for a fourth, the gaps of 11 monolayers were on average a fifth narrower than tunnelling spectra give on a substrate (which itself narrows them), and the ionisation energies of three dichalcogenides were within 0.15 eV of the usual values on a substrate, so that with the narrow gaps their affinities came out 0.4 to 0.6 eV too large, while wide-gap BN's ionisation energy was 1.5 eV too small. Those tests were all without HSE06."}, "notes": ["The gap is called direct or indirect in the zone of the layer's magnetic cell.", "Here k is in the reciprocal vectors of the layer's cell.", "The layer's gap and levels depend on the Hubbard U, and on the program: in our tests on three such layers, two programs' gaps differed by 0.03 to 0.5 eV.", "The layer's other figures leave out spin–orbit coupling.", "The free layer keeps the order of spins that it has within the crystal, and no other was tried.", "The shortest contact between the crystal's layers is F–F.", "The layer was relaxed with about 14 Å of vacuum between its images, keeping its symmetry, and wasn't tested for distortions or unstable vibrations. Its cell is converged to about 0.3% by its stress, with any steps made between relaxations in fixed cells.", "The space group and the ground state are the bulk crystal's, as are the sizes of the errors in the later notes, though their warnings about the method hold for the layer too.", "The remaining notes are on the crystal's structure and ground state.", "In our tests on five chlorides and bromides, the gap in r²SCAN with a U was up to 1.5 eV too narrow. We have tested no fluoride, whose gap may be several eV too narrow.", "r²SCAN+U+rVV10 can choose the wrong magnetic order, or give one to a crystal that really has none."], "caution": "Some of these results are doubtful; see the notes after them.", "structure": {"free_layer": {"layer_group_in_its_standard_setting": "p-1", "cell": {"a": 5.239, "b": 9.272, "gamma": 92.4}, "columns": ["element", "x", "y", "height_Å", "moment_within_its_sphere_μB"], "atoms": [["Cr", 0.0, 0.0, 0.0, 3.1], ["Cr", 0.0, 0.5, 0.0, -3.1], ["Sn", 0.498, 0.1886, -1.728, 0.0], ["Sn", 0.498, 0.6886, -1.728, 0.0], ["Sn", 0.502, 0.3114, 1.728, 0.0], ["Sn", 0.502, 0.8114, 1.728, 0.0], ["F", 0.8102, 0.0489, -1.638, 0.01], ["F", 0.8102, 0.5489, -1.638, -0.01], ["F", 0.3134, 0.4892, -1.139, 0.0], ["F", 0.3134, 0.9892, -1.139, 0.0], ["F", 0.7338, 0.2732, -0.116, -0.01], ["F", 0.7338, 0.7732, -0.116, 0.01], ["F", 0.2662, 0.2268, 0.116, 0.01], ["F", 0.2662, 0.7268, 0.116, -0.01], ["F", 0.6866, 0.0108, 1.139, 0.0], ["F", 0.6866, 0.5108, 1.139, 0.0], ["F", 0.1898, 0.4511, 1.638, -0.01], ["F", 0.1898, 0.9511, 1.638, 0.01]], "relaxed_in": "r²SCAN+U+rVV10 (U = 1 eV on Cr)"}, "bulk_crystal": {"cell": {"a": 4.71, "b": 5.232, "c": 6.031, "alpha": 70.01, "beta": 84.27, "gamma": 91.94}, "sites": [["Cr", "1a", 0, 0, 0], ["Sn", "2i", 0.334, 0.3601, 0.3089], ["F", "2i", -0.0705, 0.3056, 0.7147], ["F", "2i", -0.0539, 0.2236, 0.2103], ["F", "2i", 0.5567, 0.721, 0.0278]], "relaxed_in": "r²SCAN+U+rVV10 (U = 1 eV on Cr)", "starting_structure": "a calculated one from the Alexandria database"}}, "values": {"exfoliation_energy_meV_per_Å2": 20.6, "exfoliation_energy_meV_per_atom": 56, "layer_band_gap_eV": 2.35, "layer_gap_is_direct": null, "layer_least_direct_gap_eV": 2.36, "layer_least_direct_gap_at": "k = (0.5, 0)", "layer_band_gap_hse06_eV": 3.52, "layer_band_gap_with_spin_orbit_eV": 2.34, "layer_ionisation_energy_eV": 4.44, "layer_electron_affinity_eV": 2.09, "layer_magnetic_order": "antiferromagnetic", "layer_thickness_between_outermost_nuclei_Å": 3.46, "layer_strain_when_freed_percent": {"least": -1.7, "greatest": 0.2}, "layer_spacing_in_the_crystal_Å": 5.63, "shortest_contact_between_layers_Å": 2.69}, "ground_state": {"method": "r²SCAN+U+rVV10", "program": "dft", "energy_above_hull_meV_per_atom": 73, "magnetic_order": "antiferromagnetic", "kind_of_order_is_decided_in_this_method": false}, "notes_on_the_results": {"notes": ["The layer's gap comes out indirect, with its valence top at k = (0.5, −0.5) and its conduction bottom at k = (0.5, 0), but by under 0.1 eV, too little for the method to settle.", "In HSE06, by the DFT code, at the same positions and without spin–orbit coupling, the layer's gap is 3.52 eV. The crystal's gap in HSE06 is 3.12 eV.", "In the DFT code's r²SCAN+U+rVV10, the layer's gap is 2.34 eV with spin–orbit coupling and 2.35 eV without. The run with the coupling was started with the spins along the layer's normal.", "The cell given is the layer's magnetic one, with 2 times the area of its chemical cell.", "Its electrons with a Hubbard U keep the orbitals that they fill in the crystal.", "The remaining notes are on the crystal's structure and ground state.", "The crystal's relaxation moved far from the starting structure.", "The magnetic order is undecided, since the lowest states are too close to rank with confidence.", "The gap depends on the order: in r²SCAN+U+rVV10 and on the same k-points, another state, with a net moment of 4.0 μB per formula unit, has a gap that is 0.10 eV narrower."]}, "run_times": {"this_property": ["r²SCAN+U+rVV10 single point, 8 runs (18 atoms, spin-polarised): from 12 s (75 k-points) to 26 s (15 k-points, cell with vacuum) on 16 vCPUs, summing to 2.4 min.", "r²SCAN+U+rVV10 relaxation in a fixed cell, 5 runs (18 atoms, 15 k-points, spin-polarised, cell with vacuum): from 33 s to 56 s (both of those: 5 steps) on 16 vCPUs, summing to 3.4 min.", "r²SCAN+U+rVV10 single point with band energies, 5 runs (18 atoms, spin-polarised, cell with vacuum): from 21 s (15 k-points, bands at 16 k-points) to 55 s (15 k-points, bands at 38 k-points) on 16 vCPUs (AMD EPYC), summing to 3.0 min.", "HSE06 single point with band energies (18 atoms, 8 k-points, bands at 2 k-points, spin-polarised, cell with vacuum): 49 s on 32 vCPUs (AMD EPYC).", "HSE06 single point with band energies (18 atoms, 24 k-points, bands at 2 k-points, spin-polarised): 40 s on 16 vCPUs (AMD EPYC).", "r²SCAN+U+rVV10+SOC single point with band energies (18 atoms, 8 k-points, bands at 13 k-points, cell with vacuum): 3.9 min on 16 vCPUs (AMD EPYC).", "Together these used 4.0 vCPU-hours."]}}